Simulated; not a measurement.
{"title": "Co-reactant's ligand exchange, on α-cristobalite SiO₂(101) with 4.9 single silanols per nm²: first HfCl₄ binds at O–H and loses Cl as HCl; and in this step HCOOH replaces the grafted group's Cl with O₂CH, releasing HCl", "sort": "co-reactant's ligand exchange", "process": "Steps of this sort occur in a co-reactant's half-cycle of atomic layer deposition. These molecules and this surface are one of many combinations that were calculated for comparison, and need not be a working process.", "equation": "O–HfCl₃* + HCOOH → O–HfCl₂(O₂CH)* + HCl", "notation": "A star marks what is bound to the surface. The atoms before a grafted atom count the surface's hydrogens that its ligands have taken, and it may be bonded to more.", "surface": "α-cristobalite SiO₂(101) with 4.9 single silanols per nm², carrying the product of O–H* + HfCl₄ → O–HfCl₃* + HCl. Its Hf atom is bonded to one O and one OH of the face's own", "molecules": ["HfCl₄, hafnium tetrachloride", "HCOOH, formic acid", "HCl, hydrogen chloride"], "series": [{"series": "on α-cristobalite SiO₂(101) with 4.9 single silanols per nm²: first MCl₄ binds at O–H and loses Cl as HCl; and in this step HCOOH replaces the grafted group's Cl with O₂CH, releasing HCl", "what_changes": "the central atom M", "here": "Hf"}, {"series": "on α-cristobalite SiO₂(101) with 4.9 single silanols per nm²: first HfL₄ binds at O–H and loses L as HL; and in this step HCOOH replaces the grafted group's L with O₂CH, releasing HL", "what_changes": "the ligand L", "here": "Cl"}, {"series": "on α-cristobalite SiO₂(101) with 4.9 single silanols per nm²: first HfCl₄ binds at O–H and loses Cl as HCl; and in this step HY replaces the grafted group's Cl with Y, releasing HCl", "what_changes": "the molecule HY", "here": "HCOOH"}], "method": {"slab": "The slab was cut from the bulk crystal, with two sheets of tetrahedra. Its lowest layers are held at the bulk's places, and their cut bonds are capped with H. Its top was annealed with the learned potential PET-MAD-S 1.6, and r²SCAN+rVV10 then chose among several forms. The cell has r²SCAN+rVV10's own lattice constants. For this record DFT relaxed all but the 40 held atoms of the slab's 115 (HfSi₃₂H₁₅O₆₄Cl₃), in a periodic cell of 12.86 by 12.86 Å at 99° (1.63 nm²) that is 25 Å high.", "dft": "Plane-wave PAW DFT in our DFT code, with a cutoff of 540 eV (around which the plane waves fade out), the Γ point alone, Gaussian smearing of 0.01 eV and a dipole correction. Each gas is one molecule in a box, at the same cutoff. Structures were converged on r²SCAN+rVV10's own forces, to 0.03 eV/Å unless a doubt says otherwise, by our optimiser, in which a learned potential only chooses the next point. Each energy is then a single point with a search for lower electronic states, magnetic ones included. The values in HSE06-D3(BJ), rev-vdW-DF2, RPBE and ωB97M-V are such single points on r²SCAN+rVV10's structures, and not those methods' own minima or saddles. RPBE has no dispersion term, so can put a state that dispersion binds, as it does a large adsorbed molecule, far too high.", "search": "Paths were searched with the potential PET-MAD (PET-MAD-S 1.6, learned from r²SCAN without spin), with D3(BJ) added. From 6 choices of reacting atoms it relaxed 221 poses with the bonds half made, tried to climb from 32 of them to saddles, and drove the bonds from 20 other starts, and found 21 paths, repeats included. The choices were of these sorts: at the grafted Hf, with the molecule's hydrogen going straight to the Cl; at the grafted Hf, with the acid's other oxygen binding. A second learned potential made 156 further searches for saddles and relaxed 200 poses of the adsorbed gas. 5 of the lowest paths were then tried in DFT. The record gives one that runs downhill from the gas if there is one, and otherwise the lowest, preferring those without side reactions. Each saddle has a negative curvature in DFT, and was followed down on both sides. A lower path, or another reaction altogether, may exist. Any barrier between the gas and the path's start wasn't searched for in DFT.", "zero_point_terms": "They are harmonic, from the vibrations of 12 atoms at and around the reacting bonds, with all the others held. Each is for r²SCAN+rVV10's own states, and needn't suit a method whose value is between others.", "warnings": "The optimiser's points go through the program's interface for dynamics, which can warn of a trajectory's energy whenever the search jumps to an unrelated structure. A real change of electronic state at a given structure shows against its single point, and is then listed as a doubt."}, "known_errors": ["This sort of step missed our check against measurements. Against 4 measured apparent activation energies, of silanes with silica's OH and of water with Al–CH₃, with zero-point terms added, r²SCAN+rVV10 was off by 0.27 eV on average (31% of their mean size), and too low in 2. On the same structures the error was 0.26 eV (30%) in HSE06-D3(BJ), 0.28 eV (33%) in rev-vdW-DF2, 0.48 eV (56%) in RPBE. Of 5 differences over 0.3 eV between those cases, r²SCAN+rVV10 had the right sign in 3, and was off by 0.45 eV (55%) on average. One reference was measured in supercritical CO₂, and one is our slope through two measured rates. No barrier of a metal precursor, or on a nitride, was checked. As a rough test of energies, one molecule's ligand exchanges in r²SCAN+rVV10 released this share of a whole cycle's measured heat, which includes the film's condensation: 72% for Al₂O₃.", "In 97 random steps of this kind, searched with one potential, a second search with twice the tries found a path more than 0.1 eV lower, or one with no barrier, in 16, where barriers averaged 0.9 eV. Three slower ones hadn't ended, and neither search can find a mechanism that wasn't among its routes.", "On our structures, mostly of non-metals, VASP's single points repeated 133 of r²SCAN+rVV10's barriers to 0.008 eV on average (1% of their mean size), and 159 reaction energies to 0.012 eV (1%). A finer k-mesh moved such values by under 0.01 eV on average (under 1%), and by 0.17 eV at most.", "Energies are electronic ones, extrapolated to no smearing, with no zero-point, thermal or entropy terms and no spin–orbit coupling. They hold for this slab and coverage, and the slab's size wasn't varied for this case."], "doubts": ["Some of these results are doubtful; see the notes after them."], "reacting_bonds": {"site_and_mechanism": "at the grafted Hf, with the acid's other oxygen binding", "bonds_to_form": ["H119–Cl114", "Hf112–O118"], "bonds_to_break": ["O116–H119"], "bonds_free_to_break_or_stay": ["Hf112–Cl114"]}, "outcome": "One saddle was found on the path. The path's largest rise is from the adsorbed complex to the products apart.", "values": [{"quantity": "barrier", "definition": "The energy of the saddle less that of the adsorbed complex. The path itself starts 0.12 eV above the latter, and no barrier between those two was calculated.", "eV": {"r²SCAN+rVV10": 0.97, "HSE06-D3(BJ)": 0.94, "rev-vdW-DF2": 0.84, "RPBE": 0.66, "ωB97M-V": 1.08}, "agreement": "The slab's 4 methods with dispersion span 0.24 eV, or 25% of r²SCAN+rVV10's value.", "zero_point_term_to_add_eV": {"r²SCAN+rVV10": -0.13}}, {"quantity": "saddle's energy from the gas", "definition": "The energy of the saddle less that of the reactants apart. It's negative where the saddle lies below the gas's level.", "eV": {"r²SCAN+rVV10": -0.14, "HSE06-D3(BJ)": -0.07, "rev-vdW-DF2": -0.11, "RPBE": 0.34, "ωB97M-V": -0.02}, "agreement": "The slab's 4 methods with dispersion agree on the sign, and span 0.12 eV, or 86% of r²SCAN+rVV10's value. RPBE, without dispersion, has the opposite sign to r²SCAN+rVV10.", "zero_point_term_to_add_eV": {"r²SCAN+rVV10": -0.08}}, {"quantity": "reverse barrier", "definition": "The energy of the saddle less that of the path's end.", "eV": {"r²SCAN+rVV10": 0.04, "HSE06-D3(BJ)": 0.06, "rev-vdW-DF2": 0.04, "RPBE": 0.07, "ωB97M-V": 0.06}, "agreement": "The slab's 4 methods with dispersion span 0.02 eV.", "zero_point_term_to_add_eV": {"r²SCAN+rVV10": -0.01}}, {"quantity": "largest rise", "definition": "Each method's own largest rise from one state to a later one, between the reactants and the products, among the states that it calculated. In r²SCAN+rVV10 it's from the adsorbed complex to the products apart.", "eV": {"r²SCAN+rVV10": 1.17, "HSE06-D3(BJ)": 1.1, "rev-vdW-DF2": 1.0, "RPBE": 0.66, "ωB97M-V": 1.16}, "agreement": "The slab's 4 methods with dispersion span 0.17 eV, or 15% of r²SCAN+rVV10's value.", "zero_point_term_to_add_eV": {"r²SCAN+rVV10": -0.17}}, {"quantity": "adsorption energy", "definition": "The energy of the adsorbed complex less that of the reactants apart. It's negative where the gas binds, before it reacts. Only places near the reacting sites were searched.", "eV": {"r²SCAN+rVV10": -1.11, "HSE06-D3(BJ)": -1.01, "rev-vdW-DF2": -0.95, "RPBE": -0.32, "ωB97M-V": -1.09}, "agreement": "The slab's 4 methods with dispersion agree on the sign, and span 0.16 eV, or 14% of r²SCAN+rVV10's value. RPBE, without dispersion, has the same sign as r²SCAN+rVV10.", "zero_point_term_to_add_eV": {"r²SCAN+rVV10": 0.05}}, {"quantity": "reaction energy", "definition": "The energy of the products apart less that of the reactants apart. It's negative where the step releases energy. The surface after was relaxed from this path's end, and may not be in its lowest form.", "eV": {"r²SCAN+rVV10": 0.06, "HSE06-D3(BJ)": 0.09, "rev-vdW-DF2": 0.05, "RPBE": 0.18, "ωB97M-V": 0.06}, "agreement": "The slab's 4 methods with dispersion agree on the sign, and span 0.04 eV. RPBE, without dispersion, has the same sign as r²SCAN+rVV10.", "zero_point_term_to_add_eV": {"r²SCAN+rVV10": -0.12}}, {"quantity": "reaction energy to the lowest product found", "definition": "The same equation's energy, to the lowest product of a separate search over sites and conformers, which a learned potential proposed and DFT relaxed. No path to that product was calculated. This case's series take this value. Its route or site, before it relaxed: at the grafted Hf, with the molecule's hydrogen going straight to the Cl. In it Hf112 is bonded to O98, O116, O118, Cl113, O104, Cl114 and C117; O116 is bonded to C117 and Hf112.", "eV": {"r²SCAN+rVV10": -0.17, "HSE06-D3(BJ)": -0.05, "rev-vdW-DF2": -0.11, "RPBE": 0.08, "ωB97M-V": -0.2}, "agreement": "The slab's 4 methods with dispersion agree on the sign, and span 0.15 eV, or 88% of r²SCAN+rVV10's value. RPBE, without dispersion, has the opposite sign to r²SCAN+rVV10."}, {"quantity": "reaction energy before anything leaves", "definition": "The energy of the path's end less that of the reactants apart.", "eV": {"r²SCAN+rVV10": -0.18, "HSE06-D3(BJ)": -0.12, "rev-vdW-DF2": -0.15, "RPBE": 0.26, "ωB97M-V": -0.07}, "agreement": "The slab's 4 methods with dispersion agree on the sign, and span 0.11 eV, or 61% of r²SCAN+rVV10's value. RPBE, without dispersion, has the opposite sign to r²SCAN+rVV10.", "zero_point_term_to_add_eV": {"r²SCAN+rVV10": -0.07}}, {"quantity": "desorption energy of what leaves", "definition": "The energy of the products apart less that of the path's end. It includes the surface's relaxation afterwards, and no barrier to it was searched for.", "eV": {"r²SCAN+rVV10": 0.24, "HSE06-D3(BJ)": 0.22, "rev-vdW-DF2": 0.2, "RPBE": -0.08, "ωB97M-V": 0.13}, "agreement": "The slab's 4 methods with dispersion agree on the sign, and span 0.11 eV, or 46% of r²SCAN+rVV10's value. RPBE, without dispersion, has the opposite sign to r²SCAN+rVV10.", "zero_point_term_to_add_eV": {"r²SCAN+rVV10": -0.04}}], "rate_constants": {"about": "log₁₀ of rates in s⁻¹ over one saddle at one site, by harmonic transition-state theory. Each takes its method's energies, and r²SCAN+rVV10's quantum vibrations of the atoms that the zero-point terms cover, with those under 50 cm⁻¹ raised to that. The spread is that of the methods with dispersion. It isn't the whole error, since tunnelling, other paths, anharmonic motion and the other atoms' entropy are left out. None is given where a barrier is too low for the theory, or from a molecule that the method binds by under 3kT. They haven't been checked against measurements, and aren't rates of growth or etching.", "tables": [{"of": "From the gas over the saddle. It's for a free site and an ideal gas at 1 Torr, and holds while adsorbed molecules mostly desorb again. None is given where they would mostly fill the site. The products lie above this saddle, so the whole step can be far slower.", "rates": [{"celsius": 100, "log10_per_second": {"r²SCAN+rVV10": null, "HSE06-D3(BJ)": null, "rev-vdW-DF2": 3.3, "RPBE": -2.8, "ωB97M-V": null}}, {"celsius": 200, "log10_per_second": {"r²SCAN+rVV10": 3.1, "HSE06-D3(BJ)": 2.3, "rev-vdW-DF2": 2.8, "RPBE": -2.0, "ωB97M-V": 1.8}, "spread_in_decades": 1.3}, {"celsius": 300, "log10_per_second": {"r²SCAN+rVV10": 2.8, "HSE06-D3(BJ)": 2.1, "rev-vdW-DF2": 2.5, "RPBE": -1.4, "ωB97M-V": 1.7}, "spread_in_decades": 1.1}, {"celsius": 400, "log10_per_second": {"r²SCAN+rVV10": 2.6, "HSE06-D3(BJ)": 2.0, "rev-vdW-DF2": 2.3, "RPBE": -1.0, "ωB97M-V": 1.6}, "spread_in_decades": 1.0}]}, {"of": "From the adsorbed complex over the saddle. The molecule can desorb instead, so this doesn't rank gases by how readily they react. The products lie above this saddle, so the whole step can be far slower.", "rates": [{"celsius": 100, "log10_per_second": {"r²SCAN+rVV10": 1.6, "HSE06-D3(BJ)": 2.0, "rev-vdW-DF2": 3.4, "RPBE": 5.8, "ωB97M-V": 0.1}, "spread_in_decades": 3.3}, {"celsius": 200, "log10_per_second": {"r²SCAN+rVV10": 4.0, "HSE06-D3(BJ)": 4.4, "rev-vdW-DF2": 5.4, "RPBE": 7.3, "ωB97M-V": 2.9}, "spread_in_decades": 2.5}, {"celsius": 300, "log10_per_second": {"r²SCAN+rVV10": 5.6, "HSE06-D3(BJ)": 5.9, "rev-vdW-DF2": 6.8, "RPBE": 8.3, "ωB97M-V": 4.6}, "spread_in_decades": 2.2}, {"celsius": 400, "log10_per_second": {"r²SCAN+rVV10": 6.7, "HSE06-D3(BJ)": 7.0, "rev-vdW-DF2": 7.7, "RPBE": 9.1, "ωB97M-V": 5.9}, "spread_in_decades": 1.8}]}, {"of": "Backwards from the path's end over the saddle. The molecule can desorb instead, so this doesn't rank gases by how readily they react.", "rates": [{"celsius": 100, "log10_per_second": {"r²SCAN+rVV10": 11.9, "HSE06-D3(BJ)": 11.6, "rev-vdW-DF2": 11.9, "RPBE": null, "ωB97M-V": null}}, {"celsius": 200, "log10_per_second": {"r²SCAN+rVV10": 12.0, "HSE06-D3(BJ)": 11.8, "rev-vdW-DF2": 12.0, "RPBE": null, "ωB97M-V": null}}, {"celsius": 300, "log10_per_second": {"r²SCAN+rVV10": 12.0, "HSE06-D3(BJ)": 11.9, "rev-vdW-DF2": 12.0, "RPBE": null, "ωB97M-V": null}}, {"celsius": 400, "log10_per_second": {"r²SCAN+rVV10": 12.1, "HSE06-D3(BJ)": null, "rev-vdW-DF2": null, "RPBE": null, "ωB97M-V": null}}]}]}, "states": {"about": "All of these are r²SCAN+rVV10's, unless a key names another method. An atom's number is its place in the cell, and a bonded neighbour is any atom within about 1.3 times the sum of the covalent radii, which at a saddle can be a mere contact. Energies count from the surface before the step, with any arriving gas far away. An imaginary wavenumber is from DFT's curvature along a direction that the optimiser's model gave, so its size is a lower limit. Stiff vibrations are the harmonic ones above 1300 cm⁻¹, of the atoms around the reacting bonds alone. A slab's gap and edges are those of the whole thin slab at its k-points, surface states and underside included, so they aren't the material's own. Where a molecule has no bound empty level, its LUMO is a state of its box. The dipole is the whole cell's, and is positive where its positive end is on top.", "in_order": [{"state": "the surface before the step", "is": "a minimum", "lengths_Å": {"Hf112–Cl114": 2.36}, "stiff_vibrations_per_cm": [3567], "bonded_neighbours_Å": {"Hf112": "O98 1.92, O104 2.35, Cl113 2.33, Cl114 2.36, Cl115 2.38", "Cl114": "Hf112 2.36"}, "bader_charges_e": {"Hf112": 2.55, "Cl114": -0.65}, "gap_eV": {"r²SCAN+rVV10": 5.37, "HSE06-D3(BJ)": 6.35}, "band_edges_from_the_vacuum_eV": {"r²SCAN+rVV10": {"highest_filled": -8.23, "lowest_empty": -2.86}, "HSE06-D3(BJ)": {"highest_filled": -8.85, "lowest_empty": -2.5}}, "dipole_e_Å": -0.46}, {"state": "the arriving gas", "is": "a molecule of CH₂O₂", "lengths_Å": {"O116–H119": 0.97}, "stiff_vibrations_per_cm": [1303, 1405, 1809, 3031, 3708], "bonded_neighbours_Å": {"O116": "H119 0.97, C117 1.34", "O118": "C117 1.20", "H119": "O116 0.97"}, "bader_charges_e": {"O116": -1.15, "O118": -1.21, "H119": 0.59}, "homo_lumo_gap_eV": {"r²SCAN+rVV10": 6.06, "HSE06-D3(BJ)": 7.47}}, {"state": "the adsorbed complex", "is": "a minimum off the path, the lowest that was found with the gas whole, which may lie at another site", "energy_eV": -1.11, "lengths_Å": {"O116–H119": 1.0, "O118–Hf112": 2.2, "H119–Cl114": 2.01}, "stiff_vibrations_per_cm": [1420, 1434, 1669, 3078, 3122, 3691], "bonded_neighbours_Å": {"Hf112": "O98 1.95, O118 2.20, O104 2.37, Cl113 2.33, Cl115 2.40, Cl114 2.51", "Cl114": "Hf112 2.51", "O116": "H119 1.00, C117 1.29", "O118": "C117 1.24, Hf112 2.20", "H119": "O116 1.00"}, "bader_charges_e": {"Hf112": 2.62, "Cl114": -0.69, "O116": -1.18, "O118": -1.28, "H119": 0.63, "sum over the atoms from the gas": 0.02}, "gap_eV": {"r²SCAN+rVV10": 4.88, "HSE06-D3(BJ)": 5.9}, "dipole_e_Å": -0.48}, {"state": "the path's start", "is": "a minimum", "energy_eV": -1.0, "lengths_Å": {"H119–Cl114": 2.03, "Hf112–O118": 2.23, "O116–H119": 1.0, "Hf112–Cl114": 2.52}}, {"state": "the saddle", "is": "a saddle", "energy_eV": -0.14, "lengths_Å": {"H119–Cl114": 1.4, "Hf112–O118": 2.01, "O116–H119": 1.44, "Hf112–Cl114": 4.25}, "angles_deg": {"O116–H119–Cl114": 176, "Hf112–Cl114–H119": 68, "Cl114–Hf112–O118": 51}, "imaginary_wavenumber_per_cm": 27, "stiff_vibrations_per_cm": [1391, 1491, 1822, 3035, 3525], "bonded_neighbours_Å": {"Hf112": "O98 1.93, O118 2.01, O104 2.30, Cl113 2.33, Cl115 2.36", "Cl114": "H119 1.40", "O116": "C117 1.22", "O118": "C117 1.30, Hf112 2.01", "H119": "Cl114 1.40"}, "bader_charges_e": {"Hf112": 2.62, "Cl114": -0.53, "O116": -1.18, "O118": -1.29, "H119": 0.47}, "gap_eV": {"r²SCAN+rVV10": 4.93, "HSE06-D3(BJ)": 6.01}, "dipole_e_Å": -0.17}, {"state": "the path's end", "is": "a minimum", "energy_eV": -0.18, "lengths_Å": {"H119–Cl114": 1.38, "Hf112–O118": 2.02, "O116–H119": 1.48, "Hf112–Cl114": 5.35}, "stiff_vibrations_per_cm": [1412, 1588, 1902, 3028, 3414], "bonded_neighbours_Å": {"Hf112": "O98 1.92, O118 2.02, O104 2.28, Cl113 2.34, Cl115 2.38", "Cl114": "H119 1.38", "O116": "C117 1.22", "O118": "C117 1.31, Hf112 2.02", "H119": "Cl114 1.38"}, "bader_charges_e": {"Hf112": 2.62, "Cl114": -0.52, "O116": -1.19, "O118": -1.27, "H119": 0.47}, "gap_eV": {"r²SCAN+rVV10": 5.09, "HSE06-D3(BJ)": 6.17}, "dipole_e_Å": -0.22}, {"state": "the surface after the step", "is": "a minimum", "lengths_Å": {"Hf112–O118": 1.98}, "stiff_vibrations_per_cm": [1393, 1716, 3017, 3496], "bonded_neighbours_Å": {"Hf112": "O98 1.92, O118 1.98, O104 2.31, Cl113 2.34, Cl115 2.38", "O116": "C117 1.21", "O118": "C117 1.31, Hf112 1.98"}, "bader_charges_e": {"Hf112": 2.61, "O116": -1.21, "O118": -1.28}, "gap_eV": {"r²SCAN+rVV10": 5.5, "HSE06-D3(BJ)": 6.67}, "band_edges_from_the_vacuum_eV": {"r²SCAN+rVV10": {"highest_filled": -8.02, "lowest_empty": -2.51}, "HSE06-D3(BJ)": {"highest_filled": -8.8, "lowest_empty": -2.13}}, "dipole_e_Å": -0.18}, {"state": "the leaving gas", "is": "a molecule of HCl", "lengths_Å": {"H119–Cl114": 1.28}, "stiff_vibrations_per_cm": [2970], "bonded_neighbours_Å": {"Cl114": "H119 1.28", "H119": "Cl114 1.28"}, "bader_charges_e": {"Cl114": -0.29, "H119": 0.29}, "homo_lumo_gap_eV": {"r²SCAN+rVV10": 7.77, "HSE06-D3(BJ)": 8.29}}]}, "structures": {"about": "Positions in Å of the reacting groups and the atoms that hold them, with the vacuum along +z. The slab is periodic in its plane, so two bonded atoms may be printed a cell apart. The minima and saddles are r²SCAN+rVV10's.", "the path's start": "O98 1.64 11.26 13.85; O104 4.67 11.28 14.06; Hf112 2.79 11.41 15.41; Cl113 1.20 11.60 17.12; Cl114 2.79 8.89 15.60; Cl115 3.42 13.73 15.46; O116 4.30 9.30 18.15; C117 4.77 10.47 17.86; O118 4.42 11.17 16.91; H119 3.66 9.02 17.43; H120 5.53 10.81 18.56", "the saddle": "O98 1.71 11.15 13.87; O104 4.71 11.37 14.08; Hf112 2.83 11.54 15.39; Cl113 1.20 11.52 17.06; Cl114 2.60 7.30 15.48; Cl115 3.52 13.79 15.64; O116 3.96 8.43 17.69; C117 4.24 9.60 17.48; O118 3.99 10.23 16.37; H119 3.25 7.82 16.60; H120 4.76 10.19 18.24", "the path's end": "O98 1.63 11.22 13.81; O104 4.67 11.30 14.07; Hf112 2.77 11.66 15.29; Cl113 1.16 11.94 16.96; Cl114 3.50 6.36 15.50; Cl115 3.74 13.81 15.56; O116 3.51 8.29 17.61; C117 3.42 9.48 17.38; O118 3.51 10.01 16.19; H119 3.51 7.30 16.50; H120 3.27 10.19 18.21"}, "notes_on_the_results": {"doubts": ["At the saddle none of the step's own bonds is clearly forming or breaking: each is either well beyond a bond's length or little changed by the unstable mode, in which Cl114 moves most. So it's either a very loose saddle or that of another motion on the way, such as a group's turning. Values that rest on it are this path's, and a better path may lie lower."]}, "run_times": ["search for the lowest product with the learned potential PET-MAD and D3(BJ), 2 runs (117 to 120 atoms): 462 to 749 s each on 16 vCPUs (AMD EPYC, Intel Xeon).", "first guesses at the step's saddles with the learned potential PET-MAD and D3(BJ), 2 runs (117 to 120 atoms): 307 to 359 s each on 16 vCPUs (AMD EPYC, Intel Xeon).", "relaxations with a learned potential, and not DFT, 3 runs (115 to 120 atoms): 31 to 54 s each on one shared H100.", "checks of the proposed structures with the learned potential PET-MAD and D3(BJ), 3 runs (117 to 120 atoms): 31 to 363 s each on 8 vCPUs (AMD EPYC, Intel Xeon).", "r²SCAN+rVV10 relaxation in our DFT code, with the learned potential PET-MAD choosing the steps, 16 runs (112 to 120 atoms): 25 to 114 s each on 16 vCPUs (AMD EPYC, Intel Xeon).", "r²SCAN+rVV10 single point in our DFT code, with a search for lower electronic states, 19 runs (112 to 120 atoms): 40 to 344 s each on 16 vCPUs (AMD EPYC, Intel Xeon, Intel Xeon 6975P-C).", "r²SCAN+rVV10 relaxation of a molecule in our DFT code, with the learned potential PET-MAD choosing the steps, 3 runs (2 to 5 atoms): 17 to 35 s each on 8 vCPUs (AMD EPYC, AMD EPYC 9755).", "r²SCAN+rVV10 single point of a molecule in our DFT code, with a search for lower electronic states, 3 runs (2 to 5 atoms): 16 to 31 s each on 8 vCPUs (AMD EPYC, AMD EPYC 9755).", "search for the step's paths with the learned potential PET-MAD and D3(BJ) (120 atoms): 3,272 s on 16 vCPUs (Intel Xeon).", "searches for saddles and their ends with a learned potential, and not DFT, 3 runs (120 atoms): 11 to 163 s each on one shared H100.", "turning groups about their bonds, with no energies: 2 s on 4 vCPUs (AMD EPYC).", "r²SCAN+rVV10 search for saddles and their ends in our DFT code, with the learned potential PET-MAD choosing the steps (120 atoms): 2,215 s on 16 vCPUs (Intel Xeon).", "rev-vdW-DF2 single point in our DFT code, with a search for lower electronic states, 2 runs (115 to 118 atoms): 59 to 76 s each on 16 vCPUs (AMD EPYC, Intel Xeon).", "RPBE single point in our DFT code, with a search for lower electronic states, 2 runs (115 to 118 atoms): 58 to 68 s each on 16 vCPUs (AMD EPYC 9755, Intel Xeon).", "HSE06-D3(BJ) single point in our DFT code, with a search for lower electronic states (118 atoms): 336 s on 16 vCPUs (Intel Xeon).", "ωB97M-V single point in our DFT code, with a search for lower electronic states (118 atoms): 2,331 s on 16 vCPUs (Intel Xeon).", "rev-vdW-DF2 single point of a molecule in our DFT code, with a search for lower electronic states, 2 runs (2 to 5 atoms): 10 to 27 s each on 8 vCPUs (AMD EPYC, AMD EPYC 9755).", "RPBE single point of a molecule in our DFT code, with a search for lower electronic states, 2 runs (2 to 5 atoms): 7 to 13 s each on 8 vCPUs (AMD EPYC, AMD EPYC 9755).", "HSE06-D3(BJ) single point of a molecule in our DFT code, with a search for lower electronic states, 2 runs (2 to 5 atoms): 16 to 25 s each on 8 vCPUs (AMD EPYC, AMD EPYC 9755).", "ωB97M-V single point of a molecule in our DFT code, with a search for lower electronic states, 2 runs (2 to 5 atoms): 42 to 53 s each on 8 vCPUs (AMD EPYC, AMD EPYC 9755).", "HSE06-D3(BJ) single point in our DFT code, with a search for lower electronic states (115 atoms): 14 s on one H200.", "ωB97M-V single point in our DFT code, with a search for lower electronic states (115 atoms): 35 s on one H200.", "rev-vdW-DF2 single points on 4 structures in our DFT code, with a search for lower electronic states (120 atoms): 171 s on 16 vCPUs (AMD EPYC).", "RPBE single points on 4 structures in our DFT code, with a search for lower electronic states (120 atoms): 188 s on 16 vCPUs (AMD EPYC).", "HSE06-D3(BJ) single points on 4 structures in our DFT code, with a search for lower electronic states (120 atoms): 844 s on 16 vCPUs (AMD EPYC).", "a run of our DFT code that needed more memory (118 atoms): 795 s on 16 vCPUs (AMD EPYC 9755).", "ωB97M-V single points on 4 structures in our DFT code, with a search for lower electronic states (120 atoms): 5,503 s on 32 vCPUs (AMD EPYC 9755).", "r²SCAN+rVV10 force constants by finite differences in our DFT code, 5 runs (115 to 120 atoms): 361 to 1,658 s each on 16 vCPUs (AMD EPYC, Intel Xeon).", "r²SCAN+rVV10 force constants by finite differences in our DFT code, 2 runs (2 to 5 atoms): 48 to 65 s each on 8 vCPUs (AMD EPYC, AMD EPYC 9755)."]}